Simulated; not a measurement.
{"formula": "Ca2MgSi2O7", "space_group": "P-42_1m", "property": "the electronic and static permittivities, Born charges and optical vibrations at Γ", "method": {"name": "the dielectric response, starting from the crystal as relaxed in r²SCAN+rVV10", "program": "our DFT code", "run_in": "r²SCAN+rVV10", "as_run": ["Our DFT code calculated the response to a field by perturbation theory in r²SCAN, and the vibrations at Γ from displacements in r²SCAN+rVV10, for the relaxed crystal."], "by_quantity": ["birefringence: r²SCAN, of the electrons alone, at long wavelengths; in size", "electronic permittivity: r²SCAN", "refractive index: r²SCAN, of the electrons alone, at long wavelengths"], "in_general": "Perturbation theory gives the electronic permittivity and, except in most magnets, the Born charges. Where it can't take the ground state's functional, another stands in. Harmonic vibrations give the ions' part. Against measurements, r²SCAN's electronic permittivity was typically 5% off (HSE06's 2%), at worst 31% high or 66% low, and the top frequency 3%. Across 120 crystals, r²SCAN's static permittivity was typically 4% off below 20, and 21% above. Our DFT code gives the electrons' response and force constants. A repeat uses VASP. Our own scripts take slopes where runs give only forces or Berry phases, impose symmetry and sum rules, find the modes, and apply Gonze and Lee's formulas."}, "notes": ["Our DFT code calculated the response to a field by perturbation theory in r²SCAN, and the vibrations at Γ from displacements in r²SCAN+rVV10, for the relaxed crystal."], "values": {"electronic_permittivity": "2.76 (in r²SCAN)", "static_permittivity": 10.1, "refractive_index": "1.662 (in r²SCAN)", "birefringence": "0.008 (in r²SCAN)", "lowest_optical_vibration_at_Γ_in_cm⁻¹": 58, "highest_vibration_at_Γ_without_the_longitudinal_shift_in_cm⁻¹": 1031, "highest_vibration_at_Γ_with_the_longitudinal_shift_in_cm⁻¹": 1098}, "structure": {"cell": {"a": 7.796, "c": 4.963}, "sites": [["Ca", "4e", 0.1675, 0.6675, 0.4954], ["Mg", "2a", 0, 0, 0], ["Si", "4e", 0.3589, 0.8589, 0.069], ["O", "2c", 0, 0.5, 0.8137], ["O", "4e", 0.3583, 0.8583, 0.7465], ["O", "8f", 0.0818, 0.1843, 0.7799]], "relaxed_in": "r²SCAN+rVV10", "starting_structure": "a calculated one from the Materials Project"}, "notes_on_the_results": {"notes": ["Electronic permittivity ε∞, with the ions held: 2.75 in the plane of a and b and 2.78 along c, with a mean of 2.76. Well below the gap and above the vibrations, the mean gives a refractive index of 1.662, and the birefringence is 0.008, with the higher index for a field along c.", "Born charges in e, as means over directions: Ca +2.40 (principal values +2.10, +2.37 and +2.71), Mg +1.92 (principal values +1.61, +2.08 and +2.08), Si +2.82, O1 −1.89 (principal values −2.78, −1.56 and −1.32), O2 −1.75 (principal values −2.22, −1.61 and −1.42), O3 −1.74 (principal values −2.00, −1.69 and −1.53).", "Static permittivity, with the ions free and the cell held: 11.7 in the plane of a and b and 6.99 along c, with a mean of 10.1. Of the 7.38 that the ions add to the mean, 3.75 comes from the vibration at 132 cm⁻¹ (kinetic energy 50% Ca and 40% O) and 0.60 from that at 188 cm⁻¹ (58% Ca and 38% O). The lowest vibration that adds 0.1 or more is at 75 cm⁻¹ (56% O and 29% Ca), and adds 0.24. The polar vibrations' mean frequency, weighted by what each adds and taken over inverse squares, is 155 cm⁻¹.", "Optical vibrations at Γ, without the longitudinal shift, run from 58 to 1031 cm⁻¹, and number 69. The lowest one's kinetic energy is 49% Ca and 47% O, and the highest one's 76% O and 23% Si. With the field that a long polar wave brings, the highest frequency in any direction is 1098 cm⁻¹, and that vibration's kinetic energy is 52% O and 48% Si."]}, "run_times": {"this_calculation": ["Our DFT code, r²SCAN+rVV10 finite-difference Γ-point phonons with their ground state (24 atoms, 45 k-points): 21 min on 16 vCPUs (Intel Xeon).", "Our DFT code, r²SCAN DFPT permittivity and Born charges with their ground state (24 atoms, 45 k-points): 67 s on 16 vCPUs (AMD EPYC).", "Together these used 5.8 vCPU-hours."]}}